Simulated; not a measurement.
{"formula": "C5H3CoN8NaO2", "space_group": "C2/c", "property": "orbital make-up of the electronic states", "method": {"name": "r²SCAN+rVV10, with Löwdin's projections of the states", "program": "our DFT code", "known_error": "In our tests on 61 crystals, our DFT code and VASP agreed within 0.05 eV on a centre and 1 point on a share nine times in ten, but another choice of orbitals often changes a share by 10 to 60% of itself, and typically moves a centre by 0.1 eV, or by 0.3 for an early metal's d and 0.7 for a metal's p."}, "notes": ["Our DFT code projects the states on free atoms' orbitals, made orthogonal by Löwdin's method, and our own script averages over energy, so counts and shares are approximate.", "A shell's centre is the mean energy of the middle 80% of its filled states, over all its element's atoms, and its marks are the means around their 10% and 90% points. Its count includes its share of the bonds, so a formally empty shell has one too.", "What a shell has below the lowest energy that is counted, as in the 2s bands of N, O and F, is left out, so its count can be short.", "Energies are from the valence-band top, and states are counted down to −12 eV. A shell may have gaps between its marks, so its centre is a mean and needn't be a level. Weight in a distant band can pull a mark far out, and the centre too.", "The shares of the highest filled and the lowest empty state are means over any states that are degenerate with them. Those within 0.3 eV can differ, since a flatter band nearby can outweigh that state.", "The rest of the states lies in shells that aren't named, such as most elements' outer s, or in no orbital, as between the atoms. Most metals' empty p shells aren't projected on, so their neighbours' counts and shares take in part of that weight.", "The remaining notes are on the crystal's structure and ground state.", "r²SCAN makes azides too stable beside N₂. So an azide can seem stable though the real one would release energy by giving off N₂.", "Without a U, the gap in r²SCAN+rVV10 of a compound with moments on an open d shell can be several times too narrow.", "r²SCAN+rVV10 can choose the wrong magnetic order, or give one to a crystal that really has none."], "caution": "The crystal's structure or ground state is in some doubt; see the notes after the results.", "values": {"filled_shells": {"Co 3d": {"electrons_per_atom": 7.3, "centre_eV": -2.05, "lower_mark_eV": -5.1, "upper_mark_eV": -0.2}, "C 2p": {"electrons_per_atom": 2.2, "centre_eV": -6.2, "lower_mark_eV": -9.5, "upper_mark_eV": -2.3}, "O 2p": {"electrons_per_atom": 4.8, "centre_eV": -4.48, "lower_mark_eV": -8.4, "upper_mark_eV": -2.1}, "N 2p": {"electrons_per_atom": 3.2, "centre_eV": -5.34, "lower_mark_eV": -8.5, "upper_mark_eV": -1.4}, "H 1s": {"electrons_per_atom": 0.6, "centre_eV": -6.76, "lower_mark_eV": -9.0, "upper_mark_eV": -4.2}}, "shares_within_0.3_eV_of_the_valence_band_top_percent": {"Co 3d": 71, "N 2p": 23, "O 2p": 2, "C 2p": 2, "the rest": 2}, "shares_within_0.3_eV_of_the_conduction_band_bottom_percent": {"Co 3d": 48, "N 2p": 25, "C 2p": 19, "O 2p": 5, "the rest": 3}, "shares_of_the_highest_filled_state_percent": {"Co 3d": 71, "N 2p": 25, "O 2p": 1, "C 2p": 1, "the rest": 1}, "shares_of_the_lowest_empty_state_percent": {"Co 3d": 88, "C 2p": 3, "N 2p": 3, "O 2p": 3, "the rest": 2}}, "structure": {"cell": {"a": 29.027, "b": 10.595, "c": 6.039, "beta": 96.97}, "sites": [["Na", "8f", 0.2441, 0.0773, 0.1914], ["Co", "8f", 0.1468, 0.4295, 0.7539], ["C", "8f", 0.0412, 0.1425, 0.544], ["C", "8f", 0.0627, 0.2601, 0.576], ["C", "8f", 0.1091, 0.0448, 0.6661], ["C", "8f", 0.1308, 0.1608, 0.7011], ["C", "8f", 0.1806, 0.1762, 0.7944], ["O", "8f", 0.1936, 0.2902, 0.8274], ["O", "8f", 0.2054, 0.0818, 0.8371], ["N", "8f", 0.0396, 0.3568, 0.0655], ["N", "8f", 0.0642, 0.0349, 0.5888], ["N", "8f", 0.0743, 0.4047, 0.047], ["N", "8f", 0.1074, 0.269, 0.6554], ["N", "8f", 0.1112, 0.4534, 0.0261], ["N", "8f", 0.193, 0.4399, 0.4258], ["N", "8f", 0.1922, 0.2269, 0.3175], ["N", "8f", 0.1928, 0.3319, 0.3659], ["H", "8f", 0.0047, 0.1359, 0.4812], ["H", "8f", 0.0434, 0.3464, 0.5376], ["H", "8f", 0.1288, 0.0415, 0.203]], "relaxed_in": "r²SCAN+rVV10", "starting_structure": "a measured one from the Crystallography Open Database"}, "ground_state": {"method": "r²SCAN+rVV10", "program": "our DFT code", "energy_above_hull_meV_per_atom": 310, "magnetic_order": "antiferromagnetic", "kind_of_order_is_decided_in_this_method": false}, "notes_on_the_results": {"notes": ["The remaining notes are on the crystal's structure and ground state.", "The magnetic order is undecided, since the lowest states are too close to rank with confidence."]}, "run_times": {"this_property": ["Our DFT code, r²SCAN+rVV10 single point with density of states (80 atoms, 45 k-points, 360-point k-mesh for the density of states, spin-polarised): 37 min on 16 vCPUs (Intel Xeon)."]}}